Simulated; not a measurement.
{"material": "amorphous SiO₂/largely crystalline HfO₂ with an oxide layer of 50% Mo and 50% Tm", "family": "dipole layers between amorphous silica and largely crystalline hafnia", "design": {"dopant": "Mo", "codopant": "Tm", "share": 50}, "added_cations_1e14_per_cm2": {"Mo": 3.63, "Tm": 3.63}, "method": "Learned potentials made this structure. NEP89 quenched the two films, and PET-MAD relaxed them, and then, with every mass set to 25 u, melted the middle of the stack at 5000 K, held it at 3200 K for 4.5 ps, cooled it to 1400 K in 9 ps and then to 100 K, and relaxed it. r²SCAN in our DFT code at 500 eV (PAW, Γ point, dipole correction) then relaxed it for up to 12 steps, towards 0.12 eV/Å. Atoms tagged 0 stayed where the potentials put them, and those tagged 2 moved as one body. The undoped stacks' and crystalline oxides' values were calculated beforehand in our DFT code, with the same PAW files. A threshold shift is the vacuum step of a blank, which is the same stack with a layer of HfO₂, less this stack's. The learned potential is poor for open 4f shells, so it melted Lu in place of Tm, and only the DFT relaxation tells the two apart. There Tm is trivalent, with its 4f electrons held in the core, so their levels are left out of the gap.", "check_against_measurements": "This method missed its check: for six elements, differences between mean shifts were 0.32 V off, where 0.25 was allowed and predicting no change gives 0.44. That supports a large change's direction, and not its size. The other quantities are unchecked. No measured shift was compared for Mo. No measured shift was compared for Tm.", "limits": "There is no silicon channel, gate metal or fixed charge, and the layer was put at the interface by hand. The potentials have no explicit long-range electrostatics. PET-MAD's energies favour large dipoles more than r²SCAN's do, so it probably exaggerates differences between layers. The slab's free faces can set its gap. The melt's height is fixed by an assumed volume for each oxide, which the added thickness mostly repeats.", "note": "This is one small glass. Its step scatters from glass to glass by 0.6 to 1.2 V, depending on the layer, so only the mean of many is a prediction. A state's shares are as our DFT code divides it among the atoms, and another division would give other shares.", "caution": "Some of these results are doubtful; see the notes after them.", "zero_of_the_shifts": "The blank only adds HfO₂ to HfO₂, which should shift nothing, yet its vacuum step lies 0.26 ± 0.05 V from that of the stack with no layer, for an unknown cause. So the zero of these shifts is unsure by about that much, and those from the blank were mostly more negative than the measured ones. This layer's mean shift is negative from the blank and positive from the stack with no layer, so the calculation doesn't show which way it moves a threshold.", "threshold_shift_of_all_cells_V": {"mean": -0.023, "standard_error": 0.073, "cells": 126, "mean_from_the_stack_with_no_layer": 0.239}, "r2SCAN": {"vacuum_step_hafnia_less_silica_eV": -1.674, "slab_gap_eV": 3.035, "highest_filled_state_shares": {"O": 0.95, "Si": 0.02, "Hf": 0.01, "Mo": 0.01, "Tm": 0.01}, "lowest_empty_state_shares": {"O": 0.4, "Si": 0.01, "Hf": 0.01, "Mo": 0.56, "Tm": 0.02}, "threshold_shift_V": 0.259, "largest_force_left_eV_per_angstrom": 0.559, "dopants": {"Mo": {"effective_coordination_number": 4.21, "oxygen_bond_angstrom": 1.797, "share_of_its_oxygens_on_Si": 0.22, "share_of_its_oxygens_on_Hf": 0.33}, "Tm": {"effective_coordination_number": 5.64, "oxygen_bond_angstrom": 2.227, "share_of_its_oxygens_on_Si": 0.26, "share_of_its_oxygens_on_Hf": 0.48}}, "Si_O_Si_bridges": 44, "oxygens_on_one_Si": 10, "O_O_bonds": 0}, "structure_from_the_learned_potentials": {"cell_angstrom": [10.5, 10.5, 30.0], "elements": "O O O O O Si Si O Si Si Si O Si Si O O O Si O Si Si O O Si Si Si O O O O O Si O O O O O O O O Si O O O Si O O O O O O O O Si O O O Si Si O Si Si Si O Si O Si O O O O O Hf O O O Hf O Hf O O O O O O O Hf O O O Hf Hf O O O O Hf O O O O O O Hf Hf O Hf O Hf O O Hf O O Hf Hf O O Hf O Hf O Hf O Hf O Hf O O Hf O Hf O O Hf O O O O O O O Hf Hf O O O O O Mo Tm Mo O O O O Mo Mo O Tm O O Tm O O O O O Tm O", "tags": "10101100000011110010110100110001001100111010000101011100101101001011011021122222121211221221222121211111111222211122211221121112221212122121121111111111111111111111111111", "positions_angstrom": [[9.642, 9.252, 12.406], [6.463, 9.793, 5.3], [8.602, 6.669, 11.953], [7.145, 3.904, 5.681], [4.87, 4.527, 13.146], [9.321, 0.778, 9.058], [5.062, 9.721, 6.138], [4.737, 3.018, 6.224], [2.286, 0.317, 6.218], [1.471, 7.931, 7.487], [6.609, 5.971, 8.574], [3.157, 4.156, 7.954], [8.586, 8.048, 12.833], [8.026, 5.399, 11.137], [1.52, 8.208, 9.042], [0.571, 7.677, 11.154], [5.326, 6.929, 8.199], [5.747, 4.28, 6.416], [2.904, 10.446, 13.356], [3.699, 2.698, 7.414], [0.108, 9.251, 11.092], [7.288, 4.249, 11.992], [3.79, 0.089, 5.582], [5.913, 3.506, 12.47], [8.681, 3.822, 6.249], [6.807, 9.943, 8.568], [9.828, 9.936, 9.84], [6.888, 5.94, 10.126], [4.597, 8.189, 6.029], [6.177, 4.528, 7.967], [0.676, 4.201, 8.593], [4.01, 2.168, 10.22], [8.748, 3.639, 7.869], [8.982, 10.395, 5.361], [1.296, 10.264, 11.53], [6.704, 5.897, 16.857], [1.889, 9.407, 6.93], [8.011, 6.479, 7.853], [9.779, 2.166, 9.79], [7.682, 0.742, 9.028], [2.192, 4.413, 9.246], [4.516, 2.015, 8.633], [6.812, 0.334, 15.161], [9.978, 0.842, 7.578], [9.97, 1.032, 5.962], [5.452, 10.163, 7.678], [8.366, 7.775, 5.538], [2.743, 3.254, 10.267], [2.732, 6.909, 7.235], [3.052, 8.43, 11.127], [0.962, 0.732, 5.354], [4.999, 8.222, 14.833], [5.201, 2.69, 11.235], [1.99, 7.443, 10.378], [9.45, 2.54, 5.602], [2.49, 1.681, 7.092], [5.381, 7.253, 11.968], [7.912, 9.303, 5.879], [5.945, 8.724, 11.537], [6.4, 9.104, 9.959], [9.066, 6.73, 6.593], [7.669, 2.788, 17.708], [4.341, 6.862, 6.89], [4.889, 5.607, 5.984], [3.236, 10.012, 11.772], [9.337, 5.275, 5.911], [9.732, 3.677, 9.155], [4.902, 9.823, 12.124], [0.046, 7.358, 6.923], [2.318, 5.875, 10.022], [9.23, 4.701, 10.301], [7.828, 9.237, 7.513], [9.496, 9.383, 23.16], [1.555, 2.16, 20.58], [6.76, 3.122, 16.295], [0.108, 0.633, 22.88], [6.827, 7.633, 24.25], [5.676, 2.383, 24.69], [4.236, 2.381, 23.17], [2.868, 9.375, 24.632], [9.288, 5.596, 20.828], [0.424, 5.884, 24.696], [8.933, 3.62, 18.602], [5.676, 5.886, 24.69], [4.114, 2.128, 16.172], [1.556, 9.608, 20.426], [6.828, 4.134, 24.256], [2.866, 5.878, 24.644], [0.386, 9.206, 17.558], [0.109, 4.131, 22.883], [9.493, 2.383, 23.162], [10.351, 9.065, 19.485], [2.83, 0.632, 22.685], [5.356, 4.131, 22.874], [2.867, 2.374, 24.649], [9.123, 1.469, 13.991], [9.494, 5.883, 23.158], [4.017, 2.439, 21.092], [0.424, 2.38, 24.7], [6.677, 5.846, 20.777], [5.128, 9.576, 17.079], [1.457, 2.085, 14.778], [6.204, 7.715, 18.833], [5.359, 2.386, 19.508], [7.484, 7.651, 20.434], [0.46, 9.405, 14.742], [5.185, 6.415, 13.791], [5.357, 7.629, 22.864], [4.239, 5.879, 23.169], [2.834, 7.619, 22.684], [8.115, 2.387, 24.628], [5.326, 7.549, 16.828], [1.06, 4.307, 19.349], [4.036, 9.337, 20.998], [1.576, 7.628, 24.269], [1.574, 4.128, 24.276], [8.084, 4.133, 22.671], [8.713, 1.982, 16.587], [5.117, 9.418, 19.068], [8.084, 0.637, 22.67], [6.824, 0.634, 24.253], [2.712, 10.368, 16.119], [2.814, 0.621, 20.657], [8.115, 9.384, 24.62], [0.063, 2.425, 19.266], [6.547, 3.825, 18.625], [7.775, 4.248, 20.593], [2.831, 4.121, 22.692], [0.425, 9.381, 24.697], [4.241, 9.38, 23.162], [9.128, 9.38, 21.082], [1.576, 0.629, 24.271], [9.682, 0.564, 19.237], [0.112, 7.634, 22.875], [2.732, 4.047, 20.438], [5.676, 9.383, 24.683], [8.116, 5.887, 24.622], [0.993, 7.26, 19.623], [8.086, 7.631, 22.668], [6.703, 9.695, 20.366], [3.468, 5.863, 20.92], [5.354, 0.633, 22.868], [8.051, 0.736, 20.525], [2.756, 7.692, 20.423], [2.417, 4.11, 16.477], [7.375, 8.24, 16.414], [9.444, 6.081, 16.682], [3.44, 0.74, 10.684], [9.307, 2.462, 20.987], [2.325, 2.411, 16.289], [4.96, 4.238, 16.839], [7.7, 1.796, 14.966], [7.008, 6.042, 14.342], [6.726, 2.402, 20.956], [3.97, 3.769, 18.861], [3.693, 7.974, 18.695], [8.03, 6.732, 15.814], [1.473, 9.077, 16.151], [1.345, 1.859, 17.728], [0.717, 0.514, 13.477], [4.47, 5.963, 15.776], [4.162, 0.769, 19.132], [10.135, 5.833, 18.818], [8.929, 7.655, 19.085], [7.106, 1.44, 18.606], [8.931, 7.639, 14.356], [2.189, 7.54, 16.049], [7.23, 8.863, 12.537], [4.604, 10.257, 14.941], [6.512, 2.513, 13.66]]}, "structure_after_r2SCAN": {"cell_angstrom": [10.5, 10.5, 30.0], "elements": "O O O O O Si Si O Si Si Si O Si Si O O O Si O Si Si O O Si Si Si O O O O O Si O O O O O O O O Si O O O Si O O O O O O O O Si O O O Si Si O Si Si Si O Si O Si O O O O O Hf O O O Hf O Hf O O O O O O O Hf O O O Hf Hf O O O O Hf O O O O O O Hf Hf O Hf O Hf O O Hf O O Hf Hf O O Hf O Hf O Hf O Hf O Hf O O Hf O Hf O O Hf O O O O O O O Hf Hf O O O O O Mo Tm Mo O O O O Mo Mo O Tm O O Tm O O O O O Tm O", "tags": "10101100000011110010110100110001001100111010000101011100101101001011011021122222121211221221222121211111111222211122211221121112221212122121121111111111111111111111111111", "positions_angstrom": [[9.486, 9.15, 12.355], [6.463, 9.793, 5.3], [8.526, 6.575, 11.994], [7.145, 3.904, 5.681], [4.79, 4.335, 12.896], [9.28, 0.785, 9.036], [5.062, 9.721, 6.138], [4.737, 3.018, 6.224], [2.286, 0.317, 6.218], [1.471, 7.931, 7.487], [6.609, 5.971, 8.574], [3.157, 4.156, 7.954], [8.403, 7.972, 12.824], [8.007, 5.322, 11.12], [1.518, 8.215, 9.037], [0.39, 7.586, 11.034], [5.326, 6.929, 8.199], [5.747, 4.28, 6.416], [2.738, 10.364, 13.273], [3.699, 2.698, 7.414], [-0.058, 9.161, 11.022], [7.262, 4.112, 11.884], [3.79, 0.089, 5.582], [5.891, 3.339, 12.305], [8.681, 3.822, 6.249], [6.807, 9.943, 8.568], [9.7, 9.894, 9.788], [6.894, 5.909, 10.117], [4.597, 8.189, 6.029], [6.177, 4.528, 7.967], [0.676, 4.201, 8.593], [3.932, 2.075, 10.177], [8.748, 3.639, 7.869], [8.982, 10.395, 5.361], [1.13, 10.149, 11.503], [6.245, 5.674, 16.598], [1.889, 9.407, 6.93], [8.011, 6.479, 7.853], [9.77, 2.153, 9.78], [7.646, 0.777, 8.992], [2.186, 4.385, 9.243], [4.516, 2.015, 8.633], [6.443, 0.125, 15.067], [9.978, 0.842, 7.578], [9.97, 1.032, 5.962], [5.452, 10.163, 7.678], [8.366, 7.775, 5.538], [2.729, 3.225, 10.26], [2.732, 6.909, 7.235], [2.88, 8.336, 11.196], [0.962, 0.732, 5.354], [4.676, 8.08, 14.493], [5.194, 2.463, 11.133], [1.866, 7.386, 10.365], [9.45, 2.54, 5.602], [2.49, 1.681, 7.092], [5.236, 7.209, 11.697], [7.912, 9.303, 5.879], [5.82, 8.699, 11.438], [6.39, 9.106, 9.922], [9.066, 6.73, 6.593], [6.94, 2.568, 17.496], [4.341, 6.862, 6.89], [4.889, 5.607, 5.984], [3.08, 9.95, 11.695], [9.337, 5.275, 5.911], [9.736, 3.665, 9.148], [4.755, 9.788, 11.995], [0.046, 7.358, 6.923], [2.266, 5.839, 10.034], [9.251, 4.687, 10.301], [7.828, 9.237, 7.513], [8.58, 9.122, 22.846], [0.681, 1.875, 20.205], [6.248, 2.874, 16.0], [-0.807, 0.372, 22.566], [5.911, 7.371, 23.937], [4.76, 2.121, 24.376], [3.321, 2.12, 22.856], [1.952, 9.113, 24.318], [8.312, 5.451, 20.588], [-0.492, 5.622, 24.382], [8.091, 3.48, 18.432], [4.761, 5.625, 24.376], [3.643, 1.883, 16.086], [0.639, 9.363, 20.163], [5.912, 3.872, 23.942], [1.951, 5.616, 24.33], [-0.08, 8.764, 17.257], [-0.807, 3.87, 22.569], [8.577, 2.122, 22.848], [9.506, 8.808, 19.101], [1.915, 0.37, 22.371], [4.44, 3.87, 22.56], [1.952, 2.112, 24.335], [8.926, 1.033, 14.119], [8.579, 5.622, 22.845], [3.145, 2.152, 20.768], [-0.492, 2.119, 24.386], [5.752, 5.562, 20.436], [4.445, 9.311, 16.846], [1.099, 1.98, 14.524], [5.297, 7.374, 18.521], [4.485, 2.079, 19.166], [6.665, 7.331, 20.134], [0.488, 8.697, 14.488], [4.916, 6.272, 13.44], [4.442, 7.368, 22.55], [3.323, 5.618, 22.855], [1.918, 7.358, 22.37], [7.199, 2.125, 24.314], [4.818, 7.327, 16.426], [0.216, 4.051, 19.065], [3.156, 9.11, 20.758], [0.66, 7.367, 23.955], [0.658, 3.867, 23.962], [7.168, 3.872, 22.357], [8.221, 1.813, 16.596], [4.249, 9.084, 18.828], [7.168, 0.376, 22.357], [5.909, 0.372, 23.939], [2.086, 10.268, 15.914], [1.938, 0.341, 20.341], [7.199, 9.122, 24.306], [-0.767, 2.156, 18.876], [5.714, 3.544, 18.309], [6.861, 3.976, 20.309], [1.916, 3.859, 22.378], [-0.491, 9.119, 24.383], [3.325, 9.118, 22.848], [8.296, 9.113, 20.75], [0.66, 0.368, 23.957], [8.87, 0.284, 18.879], [-0.804, 7.372, 22.561], [1.896, 3.781, 20.111], [4.76, 9.122, 24.369], [7.2, 5.625, 24.309], [0.065, 6.994, 19.431], [7.17, 7.369, 22.354], [5.865, 9.378, 20.076], [2.574, 5.604, 20.619], [4.438, 0.372, 22.554], [7.222, 0.448, 20.2], [1.803, 7.456, 20.218], [2.02, 3.95, 16.179], [6.832, 8.059, 16.226], [8.996, 5.827, 16.438], [3.248, 0.676, 10.594], [8.442, 2.168, 20.652], [1.837, 2.242, 16.096], [4.422, 4.021, 16.505], [7.417, 1.529, 14.866], [6.741, 5.954, 14.084], [5.838, 2.131, 20.636], [3.163, 3.506, 18.573], [2.68, 7.897, 18.551], [7.587, 6.577, 15.636], [1.258, 8.689, 16.055], [0.682, 1.741, 17.408], [0.54, 0.117, 13.537], [4.138, 5.707, 15.297], [3.318, 0.457, 18.825], [9.267, 5.557, 18.599], [8.058, 7.419, 18.723], [6.339, 1.196, 18.319], [8.632, 7.632, 14.374], [2.412, 7.396, 16.011], [7.059, 8.781, 12.49], [4.265, 10.13, 14.841], [6.486, 2.298, 13.448]]}, "notes_on_the_results": {"known_limit": "Where our DFT code holds a lanthanide's 4f shell in the core, it uses pslibrary's PAW files with an added f projector. That projector was set by agreement with VASP, so a repeat in VASP isn't wholly independent. "}, "run_times": ["melt and quench of 2 cells with the learned potential PET-MAD, 64 runs (170 atoms): 2,460 to 6,256 s each on 4 vCPUs (AMD EPYC, Intel Xeon).", "r²SCAN relaxation in our DFT code, 127 runs (170 atoms): 142 to 1,276 s each on 16 vCPUs (AMD EPYC, Intel Xeon).", "HSE06 single point in our DFT code, 4 runs (170 atoms): 620 to 1,234 s each on 16 vCPUs (AMD EPYC, Intel Xeon)."]}